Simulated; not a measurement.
{"subject": "A step of wet etching: the Si–O bond of Si(NH₂)(OH)₂–OSiH₃, attacked in water by F⁻, with 3 further water molecules", "context": "The cluster is a free molecule that stands for one site of silicon oxynitride, with no lattice to hold it. The etchant is met in ammonium fluoride and buffered HF. Clusters and etchants are crossed systematically, so this needn't be a workable etch, and one step's rate isn't a film's etch rate.", "cluster_smiles": "N[Si:1](O)(O)[O:2][SiH3]", "etchant_smiles": "[F-:3]", "numbered_atoms": "1 is the centre, 2 leaves it, and 3 or an atom like it attacks. Protons on N, O, S and halogens are free to move, so the names are of the starting forms.", "total_charge": -1, "method": {"search": "A learned potential (OrbMol-v2), with a correction for the solvent that we fitted to DFT, searched at random for the complexes, intermediates and saddles, with protons passing directly or by way of the other molecules. It kept only paths on which the named etchant breaks the named bond, though a water may bind the centre too, and which leave the cluster's other bonds whole. So an attack by another of the molecules, on another bond or on a capping group may be faster. Most of that search ran on a quicker network that we taught to copy the potential, which then refined the lowest. All structures are closed shells, so no path by way of radicals, or of the solid's own electrons and holes, was searched.", "structures_and_vibrations": "B3LYP-D4 in PySCF, in a C-PCM continuum of water with SMD's radii (but at least 2 Å for metals), then converged the lowest candidates, followed each saddle downhill to both its ends by relaxations in short steps, and gave the vibrations, by differences of its forces. Its basis is def2-SVP on H to F, and def2-TZVP on heavier atoms without the main groups' f functions, with diffuse functions on N, chalcogens and halogens. Every structure, vibration and energy here is from DFT or beyond. ", "energies": "Final energies are single points by PySCF, in the def2-TZVPD basis with density fitting, in SMD's continuum of water at 25 °C, with SMD18's radii for Br and I and at least 2 Å for each metal. Elements past Kr have def2's scalar-relativistic core potentials, and there is no other relativity, no spin–orbit coupling and no counterpoise correction. The second continuum is C-PCM, with 1.2 times the van der Waals radii (1.32 Å for H, and at least 2.4 Å for metals) and no surface tensions. The values in a vacuum are on the same structures. There most ions with two or more negative charges don't bind their last electrons, which only the basis holds in. CCSD(T) is a composite estimate of its basis limit in a vacuum, with ωB97M-V's solvation energy added: Hartree–Fock in quadruple zeta, MP2's correlation extrapolated from triple and quadruple zeta (both by PySCF), and Psi4's DLPNO-CCSD(T) less its local MP2 in triple zeta, with its normal cut-offs, but for a tight one on pairs and looser ones on triples. The bases are jun-cc-pV(n+d)Z for H, B to F and Al to Cl, cc-pwCVnZ for the d block, and aug-cc-pwCVnZ less its highest diffuse shell for the heavier p block, with core potentials from Cu on. The d block's outer cores and the heavier p block's d shells are correlated, and other cores are frozen. On 14 small reactions of ours, the local approximation was 0.014 eV (0.6% of their mean size) from canonical CCSD(T) on average, and at most 0.04 eV (3%), and bound every complex a little too weakly.", "charges_and_bond_orders": "Charges, Wiberg's bond orders (both in intrinsic atomic orbitals) and frontier levels are ωB97M-V's in SMD. Atoms are numbered by their lines in that point's own structure, and angles are in degrees.", "free_energies": "A free energy adds to each method's energy the zero-point and thermal terms of a rigid rotor and harmonic oscillator, with Grimme's free-rotor entropy for soft modes, at 1 mol/L. Each state is the lowest arrangement that was found for it, with no symmetry number or entropy of conformers, so values are for one bond. Changes of conformer and of hydrogen bonds, the moves of protons away from an intermediate's centre or within the reactants' and products' complexes, and a metal's uptake of water are all taken to be fast.", "barriers_and_rates": "The barrier is the largest rise in free energy along the path, from the separate reactants, their complex, or any intermediate that is reached before that rise's top. B3LYP-D4, with estimated thermal terms, judges which minima off the path are so reached. But where such a minimum seemed deep enough to raise the barrier, and its way in lay within about 30 kJ/mol of that top, ωB97M-V at 25 °C settles it for all methods. Every method's barrier is along the path that is lowest by ωB97M-V, which needn't be its own lowest. Rates are Eyring's, with no tunnelling or recrossing. The continuum is that of pure water at 25 °C at every temperature, which is a rough stand-in for a hot or concentrated bath, and its own entropy is counted in the energy. Bringing molecules together costs a gas's entropy here, so a barrier from the separate reactants probably grows too fast with temperature, by roughly 15 kJ/mol in 100 K, and these rates give no reliable activation energy."}, "known_errors": "These calculations missed their check against measurements, in every method. On 31 measured rates of molecules in water, ωB97M-V's barriers are 13 kJ/mol (17%) off on average, which is over a hundredfold in rate. It orders 49 of 53 clearly different pairs of molecules' rates rightly, but its differences are about as far off as the measured ones are large. Against 19 etch rates of Si, Ge and their compounds, each taken as one site's barrier, it's 27 kJ/mol (30%) off, and orders only 16 of 21 clear pairs rightly, so it doesn't predict selectivities. Its 22 activation energies are 30 kJ/mol (51%) too low on average. No molecule tested an oxidation, fluoride's attack on Si, or any bond of Si or Ge but Si–O, and nothing tested HfO₂, ZrO₂, a low-k film or any III–V compound but AlN. For Si–O bonds, ωB97M-V's barriers are 13 kJ/mol (19%) too high on average for four methylsiloxanes with H₃O⁺ and OH⁻, but 30 (30%) too low against six etch rates of silica. In our own tests, three new searches in place of the one, with an earlier and less thorough way of following them up, moved 102 barriers by 4 kJ/mol (6%) on average, 13 of them by over 10, and by at most 26. Converging and vibrating the structures again in a triple-zeta basis on every atom moved 21 smaller cases' barriers by 1.2 kJ/mol (1.4%) on average, and by at most 4. The forces leave out the grid's response. Adding it, on a finer grid, moved 34 structures' free energies by 0.3 kJ/mol on average (0.4% of a typical barrier), and by at most 3.", "separate_reactants": {"about": "The zero of every level is the cluster alone at 1 mol/L, and the etchant together with its waters at 1 mol/L, each in the continuum.", "cluster": {"centre": "Si2", "centre's_charge": 1.91, "centre's_neighbours": [{"atoms": "Si2–O5", "group": "O(Si), which leaves", "length_ang": 1.635, "bond_order": 0.7, "charge": -1.03, "hydrogen_bonds_accepted": 0}, {"atoms": "Si2–N1", "group": "NH₂", "length_ang": 1.692, "bond_order": 0.83, "charge": -1.07, "hydrogen_bonds_accepted": 0, "angle_from_the_leaving_atom": 117}, {"atoms": "Si2–O3", "group": "OH", "length_ang": 1.646, "bond_order": 0.73, "charge": -0.92, "hydrogen_bonds_accepted": 0, "angle_from_the_leaving_atom": 103}, {"atoms": "Si2–O4", "group": "OH", "length_ang": 1.642, "bond_order": 0.74, "charge": -0.92, "hydrogen_bonds_accepted": 0, "angle_from_the_leaving_atom": 107}], "highest_filled_eV": -10.074, "lowest_empty_eV": 0.682}, "etchant_with_its_waters": {"molecules": "F⁻ + 3 H₂O", "highest_filled_eV": -11.043, "imaginary_modes_counted_as_real_per_cm": ["44i"]}}, "mechanism": "associative: the centre takes a new group, and the bond breaks afterwards", "lowest_path_found": [{"point": "the reactants' complex", "molecules": "Si₂H₇NO₃ + F⁻ + 3 H₂O", "free_energy_at_25_C_kJ_per_mol": {"ωB97M-V": 17.5, "PBE0-D3(BJ)": 10.7, "r²SCAN-D4": 5.2, "LC-ωPBE-D3(BJ)": 22.4, "CCSD(T)": 21.4, "ωB97M-V in C-PCM": 10.8}, "energy_without_thermal_terms_by_ωB97M-V_kJ_per_mol": -64.0, "centre": "Si2", "centre's_charge": 1.89, "centre's_neighbours": [{"atoms": "Si2–O5", "group": "O(Si), which leaves", "length_ang": 1.638, "bond_order": 0.7, "charge": -1.02, "hydrogen_bonds_accepted": 0}, {"atoms": "Si2–N1", "group": "NH₂", "length_ang": 1.722, "bond_order": 0.76, "charge": -1.04, "hydrogen_bonds_accepted": 1, "angle_from_the_leaving_atom": 114}, {"atoms": "Si2–O3", "group": "OH", "length_ang": 1.636, "bond_order": 0.76, "charge": -0.95, "hydrogen_bonds_accepted": 0, "angle_from_the_leaving_atom": 105}, {"atoms": "Si2–O4", "group": "OH", "length_ang": 1.628, "bond_order": 0.79, "charge": -0.96, "hydrogen_bonds_accepted": 0, "angle_from_the_leaving_atom": 106}]}, {"point": "saddle 1", "what": "Between the two ends of its descents, Si2–F7 forms.", "unstable_mode_per_cm": "140i", "that_mode_mostly_changes": ["Si2–F7"], "free_energy_at_25_C_kJ_per_mol": {"ωB97M-V": 35.4, "PBE0-D3(BJ)": 39.6, "r²SCAN-D4": 30.9, "LC-ωPBE-D3(BJ)": 42.4, "CCSD(T)": 40.3, "ωB97M-V in C-PCM": 39.0}, "energy_without_thermal_terms_by_ωB97M-V_kJ_per_mol": -38.9, "centre": "Si2", "centre's_charge": 1.87, "centre's_neighbours": [{"atoms": "Si2–O5", "group": "O(Si), which leaves", "length_ang": 1.667, "bond_order": 0.65, "charge": -1.03, "hydrogen_bonds_accepted": 0}, {"atoms": "Si2–N1", "group": "NH₂", "length_ang": 1.73, "bond_order": 0.75, "charge": -1.02, "hydrogen_bonds_accepted": 1, "angle_from_the_leaving_atom": 100}, {"atoms": "Si2–O3", "group": "OH", "length_ang": 1.657, "bond_order": 0.72, "charge": -0.92, "hydrogen_bonds_accepted": 0, "angle_from_the_leaving_atom": 99}, {"atoms": "Si2–O4", "group": "OH", "length_ang": 1.656, "bond_order": 0.73, "charge": -0.92, "hydrogen_bonds_accepted": 0, "angle_from_the_leaving_atom": 99}, {"atoms": "Si2–F7", "group": "F", "length_ang": 2.286, "bond_order": 0.18, "charge": -0.68, "hydrogen_bonds_accepted": 2, "angle_from_the_leaving_atom": 178}]}, {"point": "intermediate 1", "what": "an adduct", "molecules": "Si₂H₇NO₃F⁻ + 3 H₂O", "free_energy_at_25_C_kJ_per_mol": {"ωB97M-V": 24.8, "PBE0-D3(BJ)": 28.7, "r²SCAN-D4": 19.5, "LC-ωPBE-D3(BJ)": 32.9, "CCSD(T)": 26.5, "ωB97M-V in C-PCM": 20.6}, "energy_without_thermal_terms_by_ωB97M-V_kJ_per_mol": -63.4, "centre": "Si2", "centre's_charge": 1.86, "centre's_neighbours": [{"atoms": "Si2–O5", "group": "O(Si), which leaves", "length_ang": 1.758, "bond_order": 0.52, "charge": -1.03, "hydrogen_bonds_accepted": 1}, {"atoms": "Si2–N1", "group": "NH₂", "length_ang": 1.75, "bond_order": 0.73, "charge": -1.01, "hydrogen_bonds_accepted": 1, "angle_from_the_leaving_atom": 91}, {"atoms": "Si2–O3", "group": "OH", "length_ang": 1.697, "bond_order": 0.66, "charge": -0.89, "hydrogen_bonds_accepted": 1, "angle_from_the_leaving_atom": 90}, {"atoms": "Si2–O4", "group": "OH", "length_ang": 1.689, "bond_order": 0.69, "charge": -0.91, "hydrogen_bonds_accepted": 0, "angle_from_the_leaving_atom": 91}, {"atoms": "Si2–F7", "group": "F", "length_ang": 1.763, "bond_order": 0.46, "charge": -0.67, "hydrogen_bonds_accepted": 0, "angle_from_the_leaving_atom": 179}]}, {"point": "saddle 2", "what": "Between the two ends of its descents, Si2–O5 breaks.", "unstable_mode_per_cm": "81i", "that_mode_mostly_changes": ["Si2–O5"], "free_energy_at_25_C_kJ_per_mol": {"ωB97M-V": 61.0, "PBE0-D3(BJ)": 60.6, "r²SCAN-D4": 49.9, "LC-ωPBE-D3(BJ)": 70.6, "CCSD(T)": 64.1, "ωB97M-V in C-PCM": 58.5}, "energy_without_thermal_terms_by_ωB97M-V_kJ_per_mol": -16.9, "centre": "Si2", "centre's_charge": 1.92, "centre's_neighbours": [{"atoms": "Si2–O5", "group": "O(Si), which leaves", "length_ang": 2.526, "bond_order": 0.14, "charge": -1.06, "hydrogen_bonds_accepted": 2}, {"atoms": "Si2–N1", "group": "NH₂", "length_ang": 1.72, "bond_order": 0.77, "charge": -1.02, "hydrogen_bonds_accepted": 1, "angle_from_the_leaving_atom": 81}, {"atoms": "Si2–O3", "group": "OH", "length_ang": 1.648, "bond_order": 0.74, "charge": -0.91, "hydrogen_bonds_accepted": 0, "angle_from_the_leaving_atom": 79}, {"atoms": "Si2–O4", "group": "OH", "length_ang": 1.632, "bond_order": 0.77, "charge": -0.93, "hydrogen_bonds_accepted": 0, "angle_from_the_leaving_atom": 83}, {"atoms": "Si2–F7", "group": "F", "length_ang": 1.639, "bond_order": 0.57, "charge": -0.62, "hydrogen_bonds_accepted": 0, "angle_from_the_leaving_atom": 177}]}, {"point": "the products' complex", "molecules": "SiH₆NO₃F + SiH₃O⁻ + 2 H₂O", "free_energy_at_25_C_kJ_per_mol": {"ωB97M-V": 12.1, "PBE0-D3(BJ)": 9.6, "r²SCAN-D4": -0.1, "LC-ωPBE-D3(BJ)": 17.5, "CCSD(T)": 11.0, "ωB97M-V in C-PCM": 12.6}, "energy_without_thermal_terms_by_ωB97M-V_kJ_per_mol": -77.0, "centre": "Si2", "centre's_charge": 1.91, "centre's_neighbours": [{"atoms": "Si2–O5", "group": "O(Si), which leaves", "length_ang": 4.174, "bond_order": 0, "charge": -1.07, "hydrogen_bonds_accepted": 3}, {"atoms": "Si2–N1", "group": "NH₃", "length_ang": 1.925, "bond_order": 0.45, "charge": -0.78, "hydrogen_bonds_accepted": 0}, {"atoms": "Si2–O3", "group": "OH", "length_ang": 1.677, "bond_order": 0.68, "charge": -0.9, "hydrogen_bonds_accepted": 1}, {"atoms": "Si2–O4", "group": "OH", "length_ang": 1.675, "bond_order": 0.69, "charge": -0.89, "hydrogen_bonds_accepted": 1}, {"atoms": "Si2–F7", "group": "F", "length_ang": 1.719, "bond_order": 0.51, "charge": -0.65, "hydrogen_bonds_accepted": 0}, {"atoms": "Si2–O10", "group": "OH", "length_ang": 1.671, "bond_order": 0.71, "charge": -0.93, "hydrogen_bonds_accepted": 0}]}], "barrier": {"at_25_C_kJ_per_mol": {"ωB97M-V": 61.0, "PBE0-D3(BJ)": 60.6, "r²SCAN-D4": 49.9, "LC-ωPBE-D3(BJ)": 70.6, "CCSD(T)": 64.1, "ωB97M-V in C-PCM": 58.5}, "range_over_the_methods_kJ_per_mol": 20.7, "that_range_as_percent_of_ωB97M-V's_barrier": 34, "by_ωB97M-V_it_runs": "from the separate reactants to saddle 2", "its_parts_by_ωB97M-V_kJ_per_mol": {"energy_in_a_vacuum": -101.4, "the_continuum": 84.5, "zero_point_energy": 14.6, "thermal_enthalpy": -6.1, "minus_T_times_entropy": 69.4}, "the_same_rise_by_the_structures'_B3LYP-D4_kJ_per_mol": 73.1}, "rates": [{"celsius": 25, "barrier_by_ωB97M-V_kJ_per_mol": 61.0, "log10_of_the_rate_per_second_with_1_mol_per_L_of_etchant": {"ωB97M-V": 2.1, "PBE0-D3(BJ)": 2.2, "r²SCAN-D4": 4.0, "LC-ωPBE-D3(BJ)": 0.4, "CCSD(T)": 1.6, "ωB97M-V in C-PCM": 2.5}, "log10_of_the_dilute_rate_constant_from_the_separate_reactants_by_ωB97M-V_L_per_mol_s": 2.1}, {"celsius": 80, "barrier_by_ωB97M-V_kJ_per_mol": 73.3, "log10_of_the_rate_per_second_with_1_mol_per_L_of_etchant": {"ωB97M-V": 2.0, "PBE0-D3(BJ)": 2.1, "r²SCAN-D4": 3.7, "LC-ωPBE-D3(BJ)": 0.6, "CCSD(T)": 1.6, "ωB97M-V in C-PCM": 2.4}}], "net_reaction": {"about": "That bond's reaction with the neutral reagent, between separate molecules in the continuum with no explicit water, each at 1 mol/L but for water, which is pure. Against eight measured equilibria, ωB97M-V's net reactions are 28 kJ/mol (109%) too favourable for the four in which HF replaces a borate's OH, and 6 (47%) off on average for the rest. Against the NBS tables (Wagman et al., J. Phys. Chem. Ref. Data 11, Suppl. 2, 1982), ωB97M-V in SMD hydrates a lone HF 14 kJ/mol (43%) too weakly, and a water 4 kJ/mol (16%) too strongly, which by itself makes the side with HF too high.", "smiles": "F + N[Si](O)(O)O[SiH3] >> N[Si](O)(O)F + O[SiH3]", "free_energy_at_25_C_kJ_per_mol": {"ωB97M-V": -33.1, "PBE0-D3(BJ)": -31.2, "r²SCAN-D4": -35.5, "LC-ωPBE-D3(BJ)": -30.6, "CCSD(T)": -31.0, "ωB97M-V in C-PCM": -29.8}, "energy_without_thermal_terms_by_ωB97M-V_kJ_per_mol": -26.9}, "other_saddles_or_held_points": {"about": "These are the structures' own B3LYP-D4 energies, with no thermal terms, above the reactants' complex. None is on the paths above.", "list": [{"between": ["an adduct", "an adduct"], "is_a_saddle": true, "energy_kJ_per_mol": 58.6, "changing_bonds_ang": ["Si–F 2.31"]}, {"between": ["the products' complex", "an adduct"], "is_a_saddle": true, "energy_kJ_per_mol": 73.8, "changing_bonds_ang": ["Si–O 2.63"]}, {"between": ["the reactants' complex", "an adduct"], "is_a_saddle": true, "energy_kJ_per_mol": 80.6, "changing_bonds_ang": ["Si–O 1.96", "F–H 1.15", "O–H 1.20"]}, {"between": ["an adduct", "an adduct"], "is_a_saddle": true, "energy_kJ_per_mol": 81.7, "changing_bonds_ang": ["N–H 1.42", "F–H 1.15", "O–H 1.13", "O–H 1.20"]}]}, "starts_in_the_search": 9448, "series": ["Si–OSiH₃, with OH or NH₂ on the centre, in which what changes is the number of NH₂ groups on the centre", "Si(NH₂)(OH)₂–OSiH₃ with each etchant"], "structures_ang": {"the separate cluster": ["N 1.015 1.491 1.122", "Si -0.299 0.729 0.376", "O -1.072 -0.232 1.466", "O -1.220 1.950 -0.220", "O 0.027 -0.289 -0.861", "Si 0.320 -1.846 -1.307", "H 1.499 2.260 0.663", "H 1.644 0.965 1.724", "H -1.303 0.148 2.327", "H -1.840 1.751 -0.938", "H -0.870 -2.689 -1.037", "H 0.619 -1.855 -2.758", "H 1.481 -2.383 -0.555"], "the reactants' complex": ["N 1.589 1.023 0.770", "Si 0.229 1.070 -0.287", "O -1.107 0.675 0.571", "O 0.534 0.110 -1.566", "O -0.072 2.556 -0.905", "Si -1.197 3.743 -1.065", "F 1.104 -2.329 -1.154", "O -1.292 -3.162 -0.655", "O 1.748 -1.808 1.363", "O -1.035 -1.766 1.722", "H 1.510 1.535 1.649", "H 2.502 1.219 0.356", "H -1.124 -0.212 1.026", "H 0.775 -0.859 -1.410", "H -2.405 3.225 -1.754", "H -1.587 4.267 0.268", "H -0.599 4.834 -1.868", "H -0.354 -2.901 -0.892", "H -1.280 -4.127 -0.585", "H 1.580 -2.102 0.431", "H 1.786 -0.825 1.271", "H -0.052 -1.838 1.773", "H -1.253 -2.328 0.940"], "saddle 1": ["N -1.086 -0.219 -0.290", "Si 0.539 -0.810 -0.233", "O 1.593 0.037 0.725", "O 1.195 -1.526 -1.574", "O 0.336 -2.164 0.718", "Si 0.379 -2.561 2.305", "F 0.881 1.037 -1.536", "O -0.583 1.029 -3.714", "O 0.131 3.208 -0.180", "O -1.399 1.708 1.722", "H -1.804 -0.931 -0.161", "H -1.337 0.386 -1.069", "H 1.845 0.888 0.335", "H 1.396 -0.872 -2.261", "H 1.779 -2.671 2.790", "H -0.289 -3.875 2.473", "H -0.330 -1.548 3.128", "H -1.088 0.205 -3.656", "H -0.026 1.037 -2.892", "H -0.393 2.804 0.543", "H 0.416 2.431 -0.720", "H -0.854 1.446 2.480", "H -1.301 0.960 1.069"], "intermediate 1": ["N 1.553 0.395 1.187", "Si 1.275 -0.176 -0.444", "O 0.257 -1.510 -0.695", "O 2.024 0.481 -1.807", "O -0.090 0.915 -0.636", "Si -0.736 1.622 -1.958", "F 2.627 -1.291 -0.246", "O -2.477 -1.494 -0.369", "O -0.201 -0.899 2.924", "O -1.967 0.708 1.407", "H 1.243 1.341 1.398", "H 2.481 0.238 1.575", "H 0.718 -2.357 -0.619", "H 2.862 0.048 -2.023", "H -2.097 2.100 -1.598", "H 0.050 2.799 -2.413", "H -0.866 0.683 -3.104", "H -2.538 -0.757 0.272", "H -1.506 -1.544 -0.536", "H -0.317 -1.813 2.623", "H 0.478 -0.507 2.299", "H -1.290 0.867 0.708", "H -1.484 0.151 2.055"], "saddle 2": ["N -0.615 0.806 1.620", "Si 1.056 0.593 1.272", "O 1.927 1.766 0.511", "O 1.542 -0.936 0.972", "O 0.142 0.430 -1.077", "Si -0.644 1.503 -1.991", "F 1.648 0.792 2.787", "O 1.877 -1.371 -1.724", "O -1.465 -1.777 -0.729", "O -1.762 -1.718 2.125", "H -1.232 1.027 0.842", "H -0.823 1.416 2.411", "H -1.326 -0.827 2.048", "H 1.688 -1.213 0.036", "H -1.891 2.003 -1.330", "H 0.181 2.716 -2.288", "H -1.061 0.940 -3.312", "H 1.406 -2.157 -2.041", "H 1.172 -0.653 -1.647", "H -1.601 -1.856 0.237", "H -0.877 -0.985 -0.828", "H 1.756 1.783 -0.444", "H -1.099 -2.282 2.550"], "the products' complex": ["N 0.262 0.557 -0.958", "Si 1.516 1.473 0.181", "O 0.204 2.050 1.051", "O 2.182 -0.022 0.541", "O -1.428 -1.484 0.068", "Si -2.500 -1.939 -1.038", "F 2.633 2.288 1.201", "O -1.877 0.334 1.947", "O 0.960 -2.579 0.456", "O 2.028 2.301 -1.177", "H -0.381 1.221 -1.401", "H -0.335 -0.168 -0.495", "H 0.746 0.080 -1.724", "H 2.929 0.015 1.156", "H -2.397 -1.149 -2.309", "H -3.919 -1.784 -0.582", "H -2.356 -3.375 -1.443", "H -1.190 0.983 1.696", "H -1.766 -0.383 1.257", "H 1.479 -1.750 0.495", "H 0.030 -2.242 0.304", "H 0.446 2.632 1.786", "H 2.734 2.941 -1.009"]}, "run_times": ["search by a learned potential (OrbMol-v2) plus a model of solvation, 3 runs (10 to 23 atoms): 108 to 1,322 s each on 16 vCPUs (AMD EPYC, Intel Xeon).", "convergence of saddles, with the descents to their ends, by B3LYP-D4 in C-PCM water, in PySCF, 6 runs (23 atoms): 414 to 591 s each on 8 vCPUs (Intel Xeon).", "relaxation of the lowest candidates by B3LYP-D4 in C-PCM water, in PySCF, 3 runs (23 atoms): 227 to 336 s each on 8 vCPUs (AMD EPYC, Intel Xeon).", "vibrations by B3LYP-D4 in C-PCM water, in PySCF, 5 runs (23 atoms): 422 to 714 s each on 16 vCPUs (AMD EPYC).", "relaxation of the lowest candidates by B3LYP-D4 in C-PCM water, in PySCF, 5 runs (2 to 13 atoms): 12 to 188 s each on 4 vCPUs (AMD EPYC, Intel Xeon).", "vibrations by B3LYP-D4 in C-PCM water, in PySCF, 5 runs (2 to 13 atoms): 7 to 245 s each on 4 vCPUs (AMD EPYC, Intel Xeon).", "search by a learned potential (OrbMol-v2) plus a model of solvation, 3 runs (2 to 9 atoms): 11 to 216 s each on 4 vCPUs (AMD EPYC).", "def2-TZVPD single points in PySCF, in four functionals in SMD water, and in ωB97M-V also in C-PCM and a vacuum, 10 runs (2 to 23 atoms): 11 to 606 s each on 4 vCPUs (AMD EPYC, Intel Xeon)."]}